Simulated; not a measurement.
{"formula": "K2CrCl3F", "space_group": "Immm", "property": "magnetic ground state among collinear orders", "method": {"name": "r²SCAN+U (U = 1 eV on Cr)", "program": "dft", "known_error": "On oxides and halides with a U in our tests, it told rightly whether a magnet has a net moment or is an antiferromagnet in 158 of 184, missed measured ordered moments by 0.3 μB on average, and gave an order to 10 of 11 that really have none. Its competing phases and elements may have used any of our builds. Put on one zero, their energies agreed within 0.13 meV per atom in nine of ten, but about one magnetic run in fifty ended in another state."}, "notes": ["The moments are spins alone, and a site's is that within a sphere whose radius is about 0.4 of its atom's shortest bond.", "In our tests on five chlorides and bromides, the gap in r²SCAN with a U was up to 1.5 eV too narrow. We have tested no fluoride, whose gap may be several eV too narrow."], "caution": "Some of these results are doubtful; see the notes after them.", "structure": {"cell": {"a": 3.985, "b": 5.074, "c": 16.335}, "sites": [["K", "4i", 0, 0, 0.3515], ["Cr", "2a", 0, 0, 0], ["Cl", "2d", 0.5, 0, 0.5], ["Cl", "4i", 0, 0, 0.16], ["F", "2b", 0, 0.5, 0.5]], "relaxed_in": "r²SCAN+U (U = 1 eV on Cr)", "starting_structure": "a calculated one from the Alexandria database"}, "values": {"magnetic_order": "antiferromagnetic", "kind_of_order_is_decided_in_this_method": true, "net_moment_μB_per_formula_unit": 0.0, "site_moments_μB": {"Cr": [3.11, -3.11]}, "list_of_orders": [{"order": "the ground state's order (spins opposed in all of the Cr–Cr pairs at 3.99 Å, none at 5.07 Å and half at 8.78 Å)", "energy_meV_per_magnetic_atom": -15.3}, {"order": "spins opposed in all of the Cr–Cr pairs at 3.99 Å, all at 5.07 Å and half at 8.78 Å", "energy_meV_per_magnetic_atom": -7.6}, {"order": "spins opposed in none of the Cr–Cr pairs at 3.99 Å, none at 5.07 Å and all at 8.78 Å", "energy_meV_per_magnetic_atom": 0.0}, {"order": "parallel spins", "energy_meV_per_magnetic_atom": 0}]}, "ground_state": {"method": "r²SCAN+U", "program": "dft", "energy_above_hull_meV_per_atom": 5}, "notes_on_the_results": {"notes": ["By their coarse meshes of k-points, the list's energies can be several meV off.", "The lowest calculated mixture of competing phases rests on the fitted energy of Cr, with which that metal's compounds are usually off by 0.1 eV for each of its atoms, and seldom by over 0.3. Alloys and other metal-rich compounds of Cr are left out in r²SCAN+U, and one of them might lower the mixture.", "Spins are opposed in all of the Cr–Cr pairs at 3.99 Å and in none at 5.07 Å. The spins form alternating (101) layers, 3.9 Å apart. The pairs that Cl or F bridges at over 140° are Cr–F–Cr at 3.99 Å (180°), all opposed; and Cr–Cl–Cr at 5.07 Å (180°), all parallel.", "This is the lowest state found from five collinear starts. The list's distances and energies, per Cr, are from rougher runs with fewer k-points, on the structure relaxed from parallel spins. With the full k-points, and relaxed only where that promised a gain, this state lies 15.3 meV per Cr below parallel spins. Relaxing this order promised next to no gain, so its structure is the one to which the parallel start relaxed. The list leaves out further states, from +7.4 up.", "The electrons with a U may settle in several states, and this is the lowest that a search found in this cell."]}}